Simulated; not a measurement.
{"formula": "BaSb2F8", "space_group": "C2/m", "property": "spin–orbit splittings at the band edges", "method": {"name": "r²SCAN with spin–orbit coupling", "program": "dft", "known_error": "In our tests on 11 semiconductors with no atom heavier than tellurium, r²SCAN's split-off energies were typically 5% under the measured ones (in Carrier and Wei, arXiv:cond-mat/0403409), while its gaps are usually too narrow, and its spin splittings have had only one test against measurement (Sakano et al., arXiv:1205.3005)."}, "notes": ["The bands, and so the gap, were made self-consistent with spin–orbit coupling, with no atom moved.", "The crystal has an inversion, which with time reversal keeps every level twofold, so no band's spins are split.", "Coordinates of k are in the reciprocal axes of the conventional cell.", "The remaining notes are on the crystal's structure and ground state.", "The gap of a halide in r²SCAN+rVV10 is typically 25 to 35% too narrow, by our tests."], "caution": "The crystal's structure or ground state is in some doubt; see the notes after the results.", "values": {"r²SCAN_gap_without_the_coupling_eV": 4.88, "r²SCAN_gap_with_the_coupling_eV": 4.84, "valence_top_at": "near k = (0.08, 0.47, −0.5)", "conduction_bottom_at": "zone-boundary point k = (1, 0, 0)", "valence_spin_splitting_meV": 0, "valence_spin_splitting_coefficient_α_eV_Å": 0, "conduction_spin_splitting_meV": 0, "conduction_spin_splitting_coefficient_α_eV_Å": 0}, "structure": {"cell": {"a": 11.648, "b": 6.778, "c": 4.366, "beta": 100.46}, "sites": [["Ba", "2a", 0, 0, 0], ["Sb", "4i", 0.3399, 0, 0.518], ["F", "4i", 0.2313, 0, 1.1137], ["F", "4i", 0.4524, 0, 0.2225], ["F", "8j", 0.1234, 0.1975, 0.5347]], "relaxed_in": "r²SCAN+rVV10", "starting_structure": "a calculated one from the Alexandria database"}, "ground_state": {"method": "r²SCAN+rVV10", "program": "dft", "energy_above_hull_meV_per_atom": 43, "magnetic_order": "none"}, "notes_on_the_results": {"notes": ["Without the coupling, neither edge is a threefold level that lies clear of the other bands, so no split-off energy is given.", "The remaining notes are on the crystal's structure and ground state.", "The crystal's relaxation moved far from the starting structure.", "The crystal's strongest bonds, judged by their lengths, formed layers before its relaxation, and now form a three-dimensional network."]}, "run_times": {"this_property": ["r²SCAN single point, 2 runs (11 atoms): 8 s (60 k-points) and 16 s (243 k-points) on 4 vCPUs (AMD EPYC).", "r²SCAN single point with band energies, 2 runs (11 atoms, 60 k-points): 10 s (bands at 28 k-points) and 22 s (bands at 106 k-points) on 4 vCPUs (AMD EPYC).", "r²SCAN+SOC single point with band energies (11 atoms, 60 k-points, with a search for the band edges over many further k-points): 13 s on 16 vCPUs (AMD EPYC).", "Together these used 7.2 vCPU-minutes."]}}